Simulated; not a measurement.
{"formula": "H2SeO4", "space_group": "P2_12_12_1", "property": "refractive index and optical absorption", "method": {"name": "r²SCAN+rVV10 by independent particles, moved to HSE06's gap, without excitons, local fields, phonons or spin–orbit coupling", "program": "dft", "known_error": "In our tests on three crystals of molecules or rare-gas atoms the refractive index was 6 to 9% too high, partly because their relaxed cells are denser than the measured ones."}, "notes": ["The onsets rest on HSE06's gap, which is too narrow in such crystals, and leave out excitons, which lower a real edge and so take back much of that error, or reverse it. In our two tests, that gap lay 0.3 and 0.4 eV above the measured edge of absorption.", "The remaining notes are on the crystal's structure and ground state.", "In a crystal of molecules, the gap in r²SCAN+rVV10 was typically 35 to 45% narrower than by G₀W₀ in our tests."], "structure": {"cell": {"a": 4.568, "b": 8.078, "c": 8.208}, "sites": [["H", "4a", 0.1996, 0.2264, 0.2033], ["H", "4a", 0.2458, 0.5432, 0.0004], ["Se", "4a", 0.1896, 0.9597, 0.1193], ["O", "4a", 0.0344, 0.8748, 0.2746], ["O", "4a", 0.0476, 0.1428, 0.5349], ["O", "4a", 0.0664, 0.5209, 0.5191], ["O", "4a", 0.15, 0.8576, 0.6692]], "relaxed_in": "r²SCAN+rVV10", "starting_structure": "a measured one from the Crystallography Open Database"}, "values": {"refractive_index_at_long_wavelengths": 1.68, "electronic_permittivity": 2.81, "refractive_index_at_589_nm": 1.69, "refractive_index_at_589_nm_by_polarisation": {"along a": 1.73, "along b": 1.68, "along c": 1.67}, "birefringence_at_long_wavelengths": 0.059, "birefringence_at_589_nm": 0.06, "abbe_number": 53, "onset_of_direct_absorption_at_1_per_μm_eV": 6.27, "onset_above_band_gap_eV": 0.54, "onset_of_direct_absorption_at_10_per_μm_eV": 6.68, "direct_absorption_at_589_nm_per_μm": 0, "efficiency_of_an_ideal_solar_cell_0.5_μm_thick_by_direct_absorption_percent": 0.0}, "ground_state": {"method": "r²SCAN+rVV10", "program": "dft", "energy_above_hull_meV_per_atom": 19, "magnetic_order": "none"}, "notes_on_the_results": {"notes": ["Every transition is moved up by 1.40 eV, which makes the least direct gap 5.79 eV, as in HSE06. The band gap in HSE06 is 5.73 eV, and without phonons nothing is absorbed between the two.", "The transition across r²SCAN+rVV10's least direct gap, at Γ, is weak: its Kane energy 2|p|²/m is 0.21 eV, as a mean over polarisations (0.00 along a, 0.00 along b and 0.64 along c). The first transition at that point whose mean Kane energy is 1 eV or more lies 0.61 eV higher.", "Direct absorption that is under 1 per μm, but can still matter in a thick piece, begins at the least direct gap of 5.79 eV.", "Some polarisation reaches 1 per μm at 5.90 eV, and at 6.35 eV all of them do, a spread of 0.45 eV. By axis, it is first reached at 6.35 eV along a, 6.30 eV along b and 5.90 eV along c.", "Up to 13 eV, the mean ε₂, smoothed by 0.1 eV, has peaks of 2.2 at 7.8 eV, 4.3 at 10.2 eV and 3.4 at 12.0 eV.", "The remaining notes are on the crystal's structure and ground state.", "Its volume ends 6% smaller than in the measured structure from which it began. The calculation leaves out thermal and zero-point expansion."]}, "run_times": {"this_property": ["HSE06 single point with band energies (28 atoms, 16 k-points, bands at 1 k-point): 17 s on 16 vCPUs (AMD EPYC).", "r²SCAN+rVV10 single point with independent-particle optics (28 atoms, 54 k-points, 156 bands, k·p interpolation between the k-points): 73 s on 4 vCPUs (AMD EPYC).", "r²SCAN+rVV10 single point with independent-particle optics (28 atoms, 54 k-points, 1 k-point for the optics, 44 empty bands): 43 s on 4 vCPUs (AMD EPYC).", "Together these used 12 vCPU-minutes."]}}